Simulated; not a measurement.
{"formula": "Cs2VF6", "space_group": "Immm", "property": "relaxed structure and formation energy", "method": {"name": "r²SCAN+U (U = 1 eV on V)", "program": "dft", "known_error": "On oxides and halides with a U in our tests, it missed measured formation enthalpies by 0.03 eV per atom and volumes by 1% on average. Its competing phases and elements may have used one too. Put on one zero, their energies agreed within 0.13 meV per atom in nine of ten, but about one magnetic run in fifty ended in another state."}, "notes": ["A learned potential took the relaxation's first steps, and DFT finished it. No distortion of lower symmetry was looked for, except any that an order of spins or orbitals brings, so the crystal may be unstable against one.", "The hull is built from a list of measured and predicted phases of these elements, in the same method. Most of those were relaxed by a learned potential and then loosely by DFT, which in a few left the potential's cell as it was.", "The energies of the metals with a U, and of O₂, F₂ and Cl₂, each have a shift that is fitted to measured formation enthalpies.", "In our tests on fluorides of Cr and Co, the method favoured the metal's higher valence by about 0.2 eV per metal atom, which bears on the energy above the hull.", "A label such as F1 counts that element's sites, in the structure's order.", "The formation energy is relative to bcc Cs, V's fitted energy and F₂'s fitted energy.", "In our tests on five chlorides and bromides, the gap in r²SCAN with a U was up to 1.5 eV too narrow. We have tested no fluoride, whose gap may be several eV too narrow.", "r²SCAN+U can choose the wrong magnetic order, or give one to a crystal that really has none.", "A U can give moments to a compound with one d electron that really has none, as it does the metal SrVO₃, and VO₂, whose ions really pair.", "With a U, an order of the d orbitals can distort a crystal far more than it really does."], "caution": "Some of these results are doubtful; see the notes after them.", "structure": {"cell": {"a": 6.29, "b": 6.319, "c": 9.144}, "sites": [["Cs", "4i", 0, 0, 0.2495], ["V", "2b", 0, 0.5, 0.5], ["F", "4j", 0.5, 0, 0.2045], ["F", "8n", 0.2962, 0.2089, 0]], "relaxed_in": "r²SCAN+U (U = 1 eV on V)", "before_relaxation": {"source": "a calculated one from the Materials Cloud three-dimensional crystals database, as copied in the data set Massive Atomic Diversity", "space_group": "Fm-3m", "cell": {"a": 8.929}, "sites": [["Cs", "8c", 0.25, 0.25, 0.25], ["V", "4a", 0, 0, 0], ["F", "24e", 0.207, 0, 0]]}}, "values": {"formation_energy_eV_per_atom": -3.183, "energy_above_hull_meV_per_atom": 0, "band_gap_eV": 1.45, "gap_is_direct": false, "least_direct_gap_eV": 1.46, "density_g_per_cm3": 3.94, "volume_Å3_per_atom": 20.19, "magnetic_order": "ferromagnetic", "kind_of_order_is_decided_in_this_method": false, "net_moment_μB_per_formula_unit": 1.0, "dimensions_of_bonding": 3, "is_polar": false, "nearest_neighbours_Å": {"V–F": 1.84, "Cs–F": 3.17}, "neighbours": {"Cs": "12 F at 3.17 to 3.23 Å [distorted CsF₁₂ cuboctahedron]", "V": "6 F (4 at 1.84 and 2 at 1.87 Å) [VF₆ octahedron]", "F1": "1 V at 1.87 Å and 4 Cs (2 at 3.17 and 2 at 3.19 Å)", "F2": "1 V at 1.84 Å and 4 Cs (2 at 3.21 and 2 at 3.23 Å)"}, "shortest_distances_of_other_pairs_Å": {"Cs–V": 3.89}, "lowest_mixture_of_other_formulas": [{"formula": "Cs3VF7", "space_group": "P4/mbm", "share_of_atoms": 0.611, "formation_energy_eV_per_atom": -3.133, "structure_is_by_analogy": true}, {"formula": "CsVF5", "space_group": "Pmc2_1", "share_of_atoms": 0.389, "formation_energy_eV_per_atom": -3.159, "structure_is_by_analogy": true}], "energy_above_that_mixture_meV_per_atom": -40}, "notes_on_the_results": {"notes": ["The lowest orders that were compared lie within 1 meV per magnetic atom of each other, so in this method the crystal would order only below about 10 K, if at all, unless other pairs of spins couple more strongly.", "The crystal's structure is within 0.1 Å of space group I4/mmm.", "The crystal's relaxation began in space group Fm-3m with 9 atoms in the primitive cell, and didn't keep that symmetry.", "Another structure of this formula, one built by analogy with a form of Cs₂NbF₆, in space group P-3m1, lies 1 meV per atom below the crystal, which counts as a tie, and its volume is about 10% smaller.", "Another structure of this formula, one from the Materials Project in space group Cmcm, lies 2 meV per atom above the crystal, which counts as a tie, and its volume is about 9% smaller.", "The magnetic order is undecided, since the lowest states are too close to rank with confidence.", "The gap depends on the order: in r²SCAN+U and on the same k-points, another state, with opposed spins and no net moment, has a gap that is 0.08 eV wider.", "Occupations of the d shells' natural orbitals, out of 1 for each spin, with U = 1 eV on V: V, majority 0.99, 0.30, 0.28, 0.19, 0.18 and minority 0.27 × 2, 0.16 × 2, 0.13.", "The electrons with a U may settle in several states, and this is the lowest that a search found in this cell. The orbitals with a U have less symmetry than the starting structure, and the atoms were free to follow.", "The band gap is indirect, from Γ to the zone-boundary point k = (0, 0, 1). Both edges of the gap belong to the majority spin. The least direct gap within one spin lies at the zone-boundary point k = (0, 0, 1). Here k is in the reciprocal axes of the conventional cell."]}, "run_times": {"relaxation_and_ground_state": ["r²SCAN+U single point (9 atoms, 4×4×4 k-mesh, spin-polarised): 10 s on 4 vCPUs (AMD EPYC).", "r²SCAN+U search for the lowest filling of the orbitals, 3 runs (9 atoms, 16 k-points, spin-polarised, light settings): 6 to 99 s each on 4 vCPUs, summing to 2.4 min.", "r²SCAN+U single point, 15 runs: from 4 s (9 atoms, 48 k-points, light settings) to 14 s (18 atoms, 32 k-points, spin-polarised, light settings) on 4 vCPUs, summing to 2.1 min.", "r²SCAN+U relaxation, 3 runs (9 atoms, spin-polarised): from 8 s (48 k-points, 4 steps) to 63 s (4×4×4 k-mesh, 11 steps) on 4 vCPUs, summing to 87 s.", "r²SCAN+U relaxation, 3 runs (spin-polarised, 2 steps): from 9 s (9 atoms, 200 k-points) to 16 s (18 atoms, 108 k-points) on 16 vCPUs (AMD EPYC), summing to 34 s.", "r²SCAN+U single point with band energies (9 atoms, 6×6×6 k-mesh, bands at 76 k-points, spin-polarised): 13 s on 16 vCPUs (AMD EPYC).", "r²SCAN+U single point with band energies (9 atoms, 6×6×6 k-mesh, bands at 8 k-points, spin-polarised): 18 s on 4 vCPUs (AMD EPYC).", "Together these used 38 vCPU-minutes."]}}